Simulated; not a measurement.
{"formula": "SnBr4·5H2O", "space_group": "C2/c", "property": "spin–orbit splittings at the band edges", "method": {"name": "r²SCAN with spin–orbit coupling", "program": "dft", "known_error": "In our tests on 11 semiconductors with no atom heavier than tellurium, r²SCAN's split-off energies were typically 5% under the measured ones (in Carrier and Wei, arXiv:cond-mat/0403409), while its gaps are usually too narrow, and its spin splittings have had only one test against measurement (Sakano et al., arXiv:1205.3005)."}, "notes": ["The bands, and so the gap, were made self-consistent with spin–orbit coupling, with no atom moved.", "The crystal has an inversion, which with time reversal keeps every level twofold, so no band's spins are split.", "The remaining notes are on the crystal's structure and ground state.", "In a crystal of molecules, the gap in r²SCAN+rVV10 was typically 35 to 45% narrower than by G₀W₀ in our tests."], "structure": {"cell": {"a": 12.698, "b": 9.997, "c": 8.751, "beta": 105.6}, "sites": [["Sn", "4e", 0, 0.2397, 0.25], ["O", "4e", 0, 0.6924, 0.25], ["O", "8f", 0.075, 0.0724, 0.3894], ["O", "8f", 0.1354, 0.1097, 0.7038], ["H", "8f", 0.0312, 0.3665, 0.8388], ["H", "8f", 0.0917, 0.1885, 0.7172], ["H", "8f", 0.1059, 0.0781, 0.5067], ["H", "8f", 0.1103, -0.0047, 0.8362], ["H", "8f", 0.2108, 0.1406, 0.7378], ["Br", "8f", 0.1205, 0.4048, 0.447], ["Br", "8f", 0.1471, 0.2193, 0.098]], "relaxed_in": "r²SCAN+rVV10", "starting_structure": "a measured one from the Crystallography Open Database"}, "values": {"r²SCAN_gap_without_the_coupling_eV": 2.83, "r²SCAN_gap_with_the_coupling_eV": 2.77, "valence_top_at": "Γ", "conduction_bottom_at": "Γ", "valence_spin_splitting_meV": 0, "valence_spin_splitting_coefficient_α_eV_Å": 0, "conduction_spin_splitting_meV": 0, "conduction_spin_splitting_coefficient_α_eV_Å": 0}, "ground_state": {"method": "r²SCAN+rVV10", "program": "dft", "energy_above_hull_meV_per_atom": 0, "magnetic_order": "none"}, "notes_on_the_results": {"notes": ["Without the coupling, neither edge is a threefold level that lies clear of the other bands, so no split-off energy is given."]}, "run_times": {"this_property": ["r²SCAN single point (40 atoms, 18 k-points): 17 s on 4 vCPUs (Intel Xeon).", "r²SCAN single point (40 atoms, 84 k-points): 20 s on 16 vCPUs (Intel Xeon).", "r²SCAN single point with band energies, 2 runs (40 atoms, 18 k-points): 7 s (bands at 5 k-points) and 34 s (bands at 59 k-points) on 16 vCPUs (Intel Xeon).", "r²SCAN+SOC single point with band energies (40 atoms, 18 k-points, with a search for the band edges over many further k-points): 28 s on 16 vCPUs (Intel Xeon).", "Together these used 25 vCPU-minutes."]}}